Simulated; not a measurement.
{"formula": "ZnSn0.875Si0.125P2", "space_group": "I-42d", "property": "random alloy", "of": {"alloy": "ZnSn1-xSixP2", "x": 0.125}, "method": {"name": "r²SCAN on a special quasirandom cell of 128 atoms, at 0 K and without the entropy of mixing; the gap is HSE06's without spin–orbit coupling, self-consistent on one k-point, plus what a dense mesh adds in the end members, and with degenerate band edges averaged", "program": "The DFT code, and icet 4.0 for the arrangement", "known_error": "In our tests on 14 alloys of tetrahedral semiconductors, the gap (with spin–orbit coupling, where that was calculated) was on average 0.2 eV narrower than the measured one (mostly at low temperature)."}, "notes": ["A point with no name holds a band edge of an end member, and in the alloy may lie on a valley's slope.", "The gap with spin–orbit coupling is HSE06's, less the 0.02 eV that the coupling takes from the end members' gaps in r²SCAN, in proportion.", "In our tests two codes' mixing energies differed by up to 1.3 meV per atom, which here would be 0.05 eV in the interaction parameter.", "The cell holds only 4 Si atoms, so it is a rough stand-in for a random alloy, above all for the bowing.", "The distances are means over each shared site's 4 nearest atoms.", "Our list of phases has no other structure of this formula, so none was compared.", "Coordinates of k are in the reciprocal axes of the conventional cell."], "structure": {"cell": {"a": 5.615, "c": 11.226}, "sites": [["Zn", "4a", 0, 0, 0], [{"Sn": 0.875, "Si": 0.125}, "4b", 0, 0, 0.5], ["P", "8d", 0.2331, 0.25, 0.125]], "relaxed_in": "r²SCAN", "starting_structure": "one between the relaxed ZnSnP2 and ZnSiP2, both begun in the structure of ZnSnP2, which is a calculated one from the Materials Project"}, "values": {"band_gap_eV": 1.85, "band_gap_with_spin_orbit_eV": 1.83, "gap_type": "direct", "valence_top_at": "Γ", "conduction_bottom_at": "Γ", "gaps_to_the_conduction_edge_at_other_points_eV": {"near k = (0.07, 0, 1)": 1.95, "zone-boundary point k = (0.5, 0.5, 0)": 1.98}, "bowing_at_this_x_eV": 0.66, "end_members_gaps_in_this_structure_eV": {"ZnSnP2": 1.68, "ZnSiP2": 1.98}, "mixing_energy_meV_per_atom": 7.3, "interaction_parameter_eV_per_shared_site": 0.268, "formation_energy_eV_per_atom": -0.283, "density_g_per_cm3": 4.4, "volume_Å3_per_atom": 22.12, "volume_above_vegards_law_percent": 0.0, "mean_nearest_neighbour_distances_Å": {"Sn–P": 2.52, "Si–P": 2.29}}, "ground_state": {"method": "r²SCAN", "program": "dft", "energy_above_hull_meV_per_atom": 7}, "notes_on_the_results": {"notes": ["Two conduction states at Γ cross in this series. One is zinc blende's s-like state, which is the lower of the two in ZnSnP2. The cations' order folds the other to Γ from zinc blende's zone boundary, and it's the lower in ZnSiP2, whose least gap needn't be at Γ. This cell's edge is the s-like one, by an unfolding of its semilocal levels onto zinc blende, with the shift that HSE06 gives them in the end members. The bowing is taken between the end members' HSE06 gaps to that same state, which are 1.68 eV in ZnSnP2 and 3.63 in ZnSiP2.", "The structure is the supercell's average, in ZnSnP2's symmetry, and the atoms lie up to 0.24 Å from its sites. A learned potential took the relaxation's first steps, and DFT finished it.", "The formation energy is relative to hcp Zn, grey Sn, diamond Si and black P (measured enthalpies usually start from red P or else from white P, which lies higher)."]}, "run_times": {"this_property": ["r²SCAN single point, 8 runs (8 atoms): from 5 s (32 k-points) to 12 s (128 k-points) on 4 vCPUs, summing to 70 s.", "r²SCAN relaxation, 3 runs (8 atoms): from 7 s (36 k-points, 5 steps) to 11 s (75 k-points, 5 steps) on 4 vCPUs, summing to 26 s.", "r²SCAN relaxation (128 atoms, 2×2×2 k-mesh, 4 steps): 2.3 min on 16 vCPUs (AMD EPYC).", "r²SCAN single point with band energies, 6 runs (8 atoms): from 6 s (16 k-points, bands at 5 k-points) to 11 s (75 k-points, bands at 16 k-points) on 4 vCPUs, summing to 54 s.", "r²SCAN single point with band energies (128 atoms, 1 k-point, bands at 10 k-points): 2.2 min on 16 vCPUs (AMD EPYC).", "r²SCAN+SOC single point with band energies, 3 runs (8 atoms): from 11 s (32 k-points, bands at 9 k-points) to 21 s (16 k-points, bands at 5 k-points) on 4 vCPUs, summing to 47 s.", "The learned potential PET-MAD, first guess at the structure, which DFT may not use (8 atoms): 16 s on 4 vCPUs (AMD EPYC).", "The learned potential PET-MAD, relaxations of the shaken end members, with the choice of their supercell (128 atoms): 62 s on 4 vCPUs (Intel Xeon).", "HSE06 single point with band energies, 4 runs (8 atoms, bands at 5 k-points): from 15 s to 51 s (both of those: 75 k-points) on 16 vCPUs (AMD EPYC), summing to 1.8 min.", "icet and the learned potential PET-MAD, search for a special quasirandom structure, and its relaxation to start DFT from (128 atoms): 41 s on 4 vCPUs (Intel Xeon).", "HSE06 single point with unfolded bands (128 atoms, 1 k-point, bands at 4 k-points): 47 min on 32 vCPUs (AMD EPYC).", "HSE06 single point with unfolded bands, 2 runs (8 atoms, 16 k-points, bands at 2 k-points): 85 s to 2.1 min each on 16 vCPUs (Intel Xeon).", "r²SCAN single point with unfolded bands, 3 runs (bands at 2 k-points): from 5 s (8 atoms, 16 k-points) to 7.8 min (128 atoms, 1 k-point) on 16 vCPUs (Intel Xeon), summing to 8.0 min.", "Together these used 30 vCPU-hours.", "Of these, the runs added for a random alloy's supercell (methods run: r²SCAN, a learned potential, HSE06, r²SCAN+SOC) used 30 vCPU-hours.", "A calculation may also rest on runs that weren't added for it.", "Its runs, timed or not, include those on its pure end members."]}}